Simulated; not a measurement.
{"formula": "Sr2CaAsN", "space_group": "P4/mmm", "property": "infrared spectrum", "method": {"name": "r²SCAN+rVV10, from the harmonic vibrations at Γ and the Born charges, with the response to a field in r²SCAN", "program": "dft", "known_error": "In our tests of r²SCAN on 200 measured infrared and Raman lines of 41 crystals, half of the frequencies were within 1.6% and nine in ten within 7%, soft ones worst, but no intensity was compared with a measurement."}, "notes": ["By symmetry, the optical modes are 3A2u + 4Eu, seen in infrared spectra alone; and B2u, seen in neither.", "Only a few kinds of bond are examined in naming a mode's motion, so it may also stretch others.", "The lines are at their harmonic, transverse frequencies. Stability away from Γ wasn't calculated. Intensities are areas, averaged over directions and for a mole of the formula as it's written. A relative one has the largest as 100, and is null where symmetry forbids the line. Brackets give the direction of the field that is absorbed. Only the main shares of the kinetic energy are given."], "caution": "The crystal's structure or ground state is in some doubt; see the notes after the results.", "values": {"infrared_active_lines": 7, "strongest_line_cm-1": 313, "its_intensity_km_per_mol": 2619, "total_intensity_km_per_mol": 5162, "highest_polar_longitudinal_frequency_cm-1": 424, "lines": [{"frequency_cm-1": 48, "symmetry": "Eu (⊥ c)", "relative_intensity": 21, "raman_active": false, "kinetic_energy": "Ca 47%, As 43%"}, {"frequency_cm-1": 73, "symmetry": "B2u", "relative_intensity": null, "raman_active": false, "kinetic_energy": "Sr 100%"}, {"frequency_cm-1": 82, "symmetry": "Eu (⊥ c)", "relative_intensity": 11, "raman_active": false, "kinetic_energy": "Sr 62%, As 28%"}, {"frequency_cm-1": 98, "symmetry": "A2u (∥ c)", "relative_intensity": 10, "raman_active": false, "kinetic_energy": "As 74%, Sr 25%"}, {"frequency_cm-1": 194, "symmetry": "Eu (⊥ c)", "relative_intensity": 3, "raman_active": false, "kinetic_energy": "Sr 65%, Ca 29%"}, {"frequency_cm-1": 219, "symmetry": "A2u (∥ c)", "relative_intensity": 4, "raman_active": false, "kinetic_energy": "Ca 57%, N 24%, Sr 17%"}, {"frequency_cm-1": 311, "symmetry": "A2u (∥ c)", "relative_intensity": 49, "raman_active": false, "kinetic_energy": "N 71%, Ca 29%", "motion": "stretches Ca–N"}, {"frequency_cm-1": 313, "symmetry": "Eu (⊥ c)", "relative_intensity": 100, "raman_active": false, "kinetic_energy": "N 93%", "motion": "stretches Sr–N"}]}, "structure": {"cell": {"a": 5.068, "c": 4.749}, "sites": [["Sr", "2e", 0, 0.5, 0.5], ["Ca", "1a", 0, 0, 0], ["As", "1c", 0.5, 0.5, 0], ["N", "1b", 0, 0, 0.5]], "relaxed_in": "r²SCAN+rVV10", "starting_structure": "a calculated one from the Alexandria database"}, "ground_state": {"method": "r²SCAN+rVV10", "program": "dft", "energy_above_hull_meV_per_atom": 34, "magnetic_order": "none"}, "notes_on_the_results": {"notes": ["The Born charges, as means over directions and each element's atoms, are 2.43 for Sr, 2.68 for Ca, −3.27 for As and −4.28 for N.", "The remaining notes are on the crystal's structure and ground state.", "At its size, the gap in r²SCAN+rVV10 is typically 20 to 40% too narrow, by our tests, and can be under half the real one."]}, "run_times": {"this_property": ["r²SCAN+rVV10 finite-difference Γ-point phonons with their ground state, 2 runs (5 atoms): 44 s (320 k-points) and 2.0 min (1,296 k-points) on 16 vCPUs (Intel Xeon).", "r²SCAN DFPT permittivity and Born charges with their ground state (5 atoms, 320 k-points, further k-points of its own for the field's response): 25 s on 16 vCPUs (Intel Xeon).", "Together these used 50 vCPU-minutes."]}}